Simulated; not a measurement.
{"formula": "Na2TbInCl6", "space_group": "R3", "property": "effective masses", "method": {"name": "r²SCAN+rVV10 without spin–orbit coupling or phonons, as the bare bands' conductivity masses, averaged over each edge's carriers at 300 K", "program": "Our DFT code and BoltzTraP2 26.3.1"}, "notes": ["A carrier's mass is the harmonic mean over directions.", "The distance to the next band is the least at one k-point, among the states within 0.1 eV of the edge.", "Spin–orbit coupling on its heavy atoms can change the masses markedly.", "Real 4f levels, which are left out, can lie within the gap, and then take the place of a band edge.", "Coordinates of k are in the reciprocal axes of the conventional cell.", "The remaining notes are on the crystal's structure and ground state.", "Tb is calculated as trivalent, with its 4f electrons held in the core, so their moment and levels are left out. Its PAW file is pslibrary's, regenerated with an added f projector that was set by agreement with VASP.", "The gap in r²SCAN+rVV10 is usually too narrow, but the 4f levels that are left out, above all Pr's and Tb's, can really lie inside a wide gap, and make the real one narrower still."], "caution": "Some of these results are doubtful; see the notes after them.", "values": {"electron_mass_mₑ": 3.5, "electron_masses_by_direction_mₑ": {"in the ab plane": 4.7, "along c": 2.4}, "electron_density_of_states_mass_mₑ": 4.6, "effective_density_of_conduction_states_at_300_K_per_cm3": 2.5e+20, "conduction_bottom_at": "zone-boundary point k = (0, 0, 1.5)", "distance_to_the_next_conduction_band_eV": 0.12, "hole_mass_mₑ": 5.1, "hole_masses_by_direction_mₑ": {"in the ab plane": 6.5, "along c": 3.5}, "hole_density_of_states_mass_mₑ": 5.6, "effective_density_of_valence_states_at_300_K_per_cm3": 3.3e+20, "valence_top_at": "zone-boundary point k = (0, 0, 1.5)", "distance_to_the_next_valence_band_eV": 1.6}, "structure": {"cell": {"a": 7.073, "c": 19.082}, "sites": [["Na", "3a", 0, 0, 0], ["Na", "3a", 0, 0, 0.4824], ["Tb", "3a", 0, 0, 0.6787], ["In", "3a", 0, 0, 0.2042], ["Cl", "9b", 0.008, 0.3283, 0.748], ["Cl", "9b", 0.0203, 0.6038, 0.2543]], "relaxed_in": "r²SCAN+rVV10", "starting_structure": "a calculated one from the Alexandria database"}, "ground_state": {"method": "r²SCAN+rVV10", "program": "our DFT code", "energy_above_hull_meV_per_atom": 38, "magnetic_order_without_4f_moments": "none"}, "notes_on_the_results": {"on_the_method": {"known_error": "We have no test on bands as narrow as its electrons' and holes', whose masses depend strongly on the functional, and whose real carriers often hop as small polarons."}}, "run_times": {"this_property": ["Our DFT code, r²SCAN+rVV10 single point with band energies, 2 runs (10 atoms, 50 k-points): 21 s (bands at 40 k-points) and 23 s (bands at 21 k-points) on 4 vCPUs (Intel Xeon).", "Our DFT code, r²SCAN+rVV10 single point with band energies, 3 runs (10 atoms, 50 k-points): from 13 s to 26 s (both of those: bands at 320 k-points) on 16 vCPUs, summing to 56 s.", "BoltzTraP2, band interpolation and Boltzmann transport (10 atoms, 4 bands, 314 irreducible k-points): 6 s on 4 vCPUs (Intel Xeon).", "Together these used 18 vCPU-minutes."]}}